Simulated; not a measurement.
{"formula": "YCo2SiP", "space_group": "I4mm", "property": "plasma frequency and Fermi velocity", "method": {"name": "r²SCAN", "program": "The DFT code and BoltzTraP2 26.3.1", "known_error": "In our tests on 28 metals, its plasma frequencies missed the measured ones by 13% in the median and were mostly too high, most of all in the magnets Fe and FeSn, at 1.7 and 2.6 times the measured."}, "notes": ["BoltzTraP2 interpolated the bands from 264 irreducible k-points. The sums over the Fermi surface are at 300 K, without spin–orbit coupling. The plasma frequency is Drude's, unscreened. All electrons are taken to have one mean free path λ, which isn't calculated. Correlations that make electrons heavier are left out.", "These are the figures of the magnetic order that is given, and can change much with that order.", "The remaining notes are on the crystal's structure and ground state.", "r²SCAN puts the magnetic metals Cr, Fe and Co too low in energy beside many of their compounds, so one that has been made can seem unstable, most of all where that element is among its competing phases.", "r²SCAN can give a metal moments that are too large, or that the real one lacks, and can choose the wrong order."], "values": {"plasma_frequency_eV": 4.5, "rms_fermi_velocity_1e5_m_per_s": 5.17, "resistivity_times_mean_free_path_1e-16_ohm_m2": 13.0, "lowest_plasma_frequency_eV": 3.9, "highest_plasma_frequency_eV": 5.5, "resistivity_times_mean_free_path_along_best_axis_1e-16_ohm_m2": 9.3, "resistivity_times_mean_free_path_along_worst_axis_1e-16_ohm_m2": 16.1, "spin_polarisation_of_current_percent": 18}, "structure": {"cell": {"a": 3.881, "c": 9.376}, "sites": [["Y", "2a", 0, 0, 0], ["Co", "4b", 0, 0.5, 0.2459], ["Si", "2a", 0, 0, 0.3689], ["P", "2a", 0, 0, 0.6295]], "relaxed_in": "r²SCAN", "starting_structure": "a calculated one from the Open Quantum Materials Database"}, "ground_state": {"method": "r²SCAN", "program": "dft", "energy_above_hull_meV_per_atom": 16, "magnetic_order": "ferromagnetic"}, "notes_on_the_results": {"notes": ["The plasma frequency is 3.90 eV in the ab plane and 5.50 along c, with a root mean square of 4.50.", "The resistivity times λ is 16.1 × 10⁻¹⁶ Ω m² in the ab plane and 9.30 along c, with a harmonic mean of 13.0.", "The mean plasma frequency is 3.46 eV for the majority spin and 2.87 eV for the minority spin, which add in squares. In these sums the two spins have 0.23 and 0.17 states per eV and atom, with root-mean-square velocities of 5.25 and 5.07 × 10⁵ m/s. With one relaxation time, the current's spin polarisation is 18%, in favour of the majority spin."]}, "run_times": {"this_property": ["r²SCAN single point with band energies (5 atoms, 1,728 k-points, bands at 108 k-points, spin-polarised): 23 s on 4 vCPUs (AMD EPYC).", "r²SCAN single point with band energies, 2 runs (5 atoms, 1,728 k-points, spin-polarised): 15 s (bands at 264 k-points) and 19 s (bands at 320 k-points) on 16 vCPUs (AMD EPYC).", "BoltzTraP2, band interpolation and Boltzmann transport, 2 runs (5 atoms, 9 bands): 8 s (264 irreducible k-points) and 9 s (108 irreducible k-points) on 4 vCPUs (AMD EPYC).", "Together these used 12 vCPU-minutes."]}}